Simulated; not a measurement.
{"formula": "ZnMnSn2O6", "space_group": "R3", "property": "magnetocrystalline anisotropy and orbital moments", "method": {"name": "r²SCAN with spin–orbit coupling, in the projected form, by second variation", "program": "dft", "known_error": "On insulators with first-row d³ or high-spin d⁵ ions in our tests, it missed the measured anisotropy by up to 0.35 meV per magnetic atom. On eight of those in the DFT code, second variation missed by up to 0.13 meV, which was half of that crystal's measured value, and gave the wrong sign for one with a tiny anisotropy. r²SCAN has no unique form for spins that can tilt. On 60 random magnets with small cells, in the DFT code but with older PAW data and coarser k-meshes, the spin–orbit part in its multicollinear form, which we trust less, differed from the projected form's by a median of 21%, and had the other sign for 6. In the projected form, second variation came within 10% of self-consistent runs for 56 of the 58 of those that had both."}, "notes": ["These values belong to the calculated collinear order, which may well not be the real one, and another order would have others.", "The anisotropy is for 0 K, and includes the dipolar energy.", "An element's sites are numbered as they come in the structure.", "The remaining notes are on the crystal's structure and ground state.", "In our tests on oxides of divalent Mn or Ni, the gap in r²SCAN with a U was mostly too narrow, by up to 1.8 eV.", "r²SCAN+U can choose the wrong magnetic order, or give one to a crystal that really has none."], "caution": "Some of these results are doubtful; see the notes after them.", "structure": {"cell": {"a": 5.34, "c": 14.278}, "sites": [["Zn", "3a", 0, 0, 0], ["Mn", "3a", 0, 0, 0.2718], ["Sn", "3a", 0, 0, 0.4848], ["Sn", "3a", 0, 0, 0.786], ["O", "9b", 0.0058, 0.6978, 0.3885], ["O", "9b", 0.0453, 0.3595, 0.5493]], "relaxed_in": "r²SCAN+U (U = 1.7 eV on Mn)", "starting_structure": "a calculated one, made by putting other elements into a structure from the Materials Project or the Crystallography Open Database and relaxing it with the learned potential PET-OMat"}, "values": {"anisotropy_constant_MJ_per_m3": 0.029, "anisotropy_energy_meV_per_magnetic_atom": 0.021, "easy_axis": "[0.01 1 0.01]", "hard_axis": "[2 1 −1]", "direction_is_clear_of_the_known_error": false}, "ground_state": {"method": "r²SCAN+U", "program": "dft", "energy_above_hull_meV_per_atom": 33, "magnetic_order": "antiferromagnetic"}, "notes_on_the_results": {"notes": ["In the calculated order, spins are opposed in 2/3 of the Mn–Mn pairs at 5.34 Å and in 2/3 at 5.67 Å. The real crystal's pattern can be another.", "Spin–orbit coupling is added to the collinear state by second variation. In r²SCAN the spin moments within atomic spheres are Mn ±4.17, O2 ±0.03 μB. This calculation leaves out the U, so its moments and gap differ from the ground state's. Without spin–orbit coupling, and on a rough k-mesh, the gap is about 0.7 eV.", "The easiest direction comes out as [0.01 1 0.01]. Spins along [1 0.48 0.21] cost 0.0212 meV per magnetic atom more, and along [2 1 −1], the hardest, 0.0547. The barrier between the first two is K = 0.0289 MJ/m³. K is less than semilocal functionals usually miss by in an insulator, so which direction is easier isn't settled. The order has less symmetry than the crystal, and this is for the domain whose spins are reversed by the shortest step along [110] and kept by that along b.", "In meV per magnetic atom, the energy along [1 0.48 0.21] less that along [0.01 1 0.01] is made of +0.0074 from spin–orbit coupling in second variation and +0.0138 from the dipolar fields between the atoms (without a sample's shape). Half the change in each element's spin–orbit energy is Zn −0.0001, Mn +0.0039, Sn +0.0036, O +0.0001. That splits what two elements cause together equally between them, and would add up to the first part if second order were exact.", "Orbital moments projected on orthogonalised (Löwdin) atomic orbitals are all under 0.002 μB.", "The dipolar part is summed over the spin density of the run without spin–orbit coupling. It leaves out each atom's field on itself, taking an atom to be all the points that lie nearest to it. With touching spheres as the atoms, it would be +0.0117 meV per magnetic atom, in place of +0.0138.", "In its projected form, r²SCAN sees the spin density only along the direction that is being tested, so a tilt of the spins away from that direction has no exchange field.", "The finest k-mesh has 512 points, with a smearing of 0.05 eV. The directions are compared by their free energies at that smearing. The PAW data and the cutoff, of 594 eV, are the defaults of the DFT code."]}, "run_times": {"this_property": ["r²SCAN single point, 2 runs (20 atoms, spin-polarised): 37 s (48 k-points) and 38 s (64 k-points) on 4 vCPUs (Intel Xeon).", "NumPy and SciPy, dipolar sum over the spin density: 12 s on 4 vCPUs (Intel Xeon).", "r²SCAN single point with force-theorem magnetic anisotropy, continued from the converged state, 2 runs (20 atoms, 64 k-points, spin-polarised): 2.5 min and 11 min (512-point k-mesh for the non-self-consistent bands) on 4 vCPUs (Intel Xeon).", "Together these used 59 vCPU-minutes."]}}